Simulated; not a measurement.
{"formula": "YbPtP", "space_group": "P-6m2", "property": "orbital make-up of the electronic states", "method": {"name": "r²SCAN, with Löwdin's projections of the states", "program": "our DFT code", "known_error": "In our tests on 61 crystals, our DFT code and VASP agreed within 0.05 eV on a centre and 1 point on a share nine times in ten, but another choice of orbitals often changes a share by 10 to 60% of itself, and typically moves a centre by 0.1 eV, or by 0.3 for an early metal's d and 0.7 for a metal's p."}, "notes": ["Our DFT code projects the states on free atoms' orbitals, made orthogonal by Löwdin's method, and our own script averages over energy, so counts and shares are approximate.", "A shell's centre is the mean energy of the middle 80% of its filled states, over all its element's atoms, and its marks are the means around their 10% and 90% points. Its count includes its share of the bonds, so a formally empty shell has one too.", "Energies are from the Fermi level, and states are counted down to −12 eV, or −17 for Yb 5d and P 3p. A shell may have gaps between its marks, so its centre is a mean and needn't be a level. Weight in a distant band can pull a mark far out, and the centre too.", "Densities of states are of both spins, and are converged to about 5%, except beside narrow peaks and in dips. Those at the Fermi level are averaged over about 0.1 eV, so beside a steep edge they take in its tail.", "The rest of the states lies in shells that aren't named, such as most elements' outer s, or in no orbital, as between the atoms. Most metals' empty p shells aren't projected on, so their neighbours' counts and shares take in part of that weight.", "The d shell of Yb is wide enough to take in part of the neighbours' states, so its weight in the filled states and at the Fermi level can be too high.", "These states are calculated without spin–orbit coupling, which would split Pt 5d and Yb 4f.", "The remaining notes are on the crystal's structure and ground state.", "A real form can lie above another if it is made at high pressure or temperature. DFT can also misrank two forms, as r²SCAN puts rutile above anatase, and hcp Co above bcc.", "r²SCAN binds trivalent Yb too weakly, by about 0.6 eV for each Yb atom beyond its usual error, and divalent YbCl₂ by 0.4, in our tests against measurement. It also puts Yb's filled 4f levels too high, which narrows the gap of a compound of divalent Yb or closes it."], "caution": "The crystal's structure or ground state is in some doubt; see the notes after the results.", "values": {"filled_shells": {"Yb 5d": {"electrons_per_atom": 1.8, "centre_eV": null, "lower_mark_eV": null, "upper_mark_eV": -0.7}, "Yb 4f": {"electrons_per_atom": 13.6, "centre_eV": -0.65, "lower_mark_eV": -1.0, "upper_mark_eV": -0.3}, "Pt 5d": {"electrons_per_atom": 8.9, "centre_eV": -3.93, "lower_mark_eV": -6.0, "upper_mark_eV": -1.6}, "P 3p": {"electrons_per_atom": 3.7, "centre_eV": -4.03, "lower_mark_eV": -6.6, "upper_mark_eV": -0.8}}, "states_at_the_fermi_level_per_eV_per_atom": 1.34, "mean_states_per_eV_per_atom_in_ranges_from_the_fermi_level": {"−1.5 to 0 eV": 3.48, "−0.3 to 0 eV": 1.55, "0 to 0.3 eV": 0.72, "0 to 1.5 eV": 0.37}, "shares_at_the_fermi_level_percent": {"Yb 4f": 78, "P 3p": 7, "Yb 5d": 6, "Pt 5d": 6, "the rest": 3}, "states_at_the_fermi_level_per_eV_per_atom_of_its_element": {"Yb 5d": 0.25, "Yb 4f": 3.11, "Pt 5d": 0.24, "P 3p": 0.29}}, "structure": {"cell": {"a": 4.072, "c": 3.994}, "sites": [["Yb", "1a", 0, 0, 0], ["Pt", "1d", "1/3", "2/3", 0.5], ["P", "1f", "2/3", "1/3", 0.5]], "relaxed_in": "r²SCAN", "starting_structure": "a calculated one from the Materials Project"}, "ground_state": {"method": "r²SCAN", "program": "our DFT code", "energy_above_hull_meV_per_atom": 12, "magnetic_order": "antiferromagnetic"}, "notes_on_the_results": {"notes": ["Part of Yb 5d lies far down, among the s bands, which pull its lower mark down to −11.5 eV, and can pull its centre too, which comes out at −4.27 eV, so neither is given as a value.", "Within 1.5 eV of the Fermi level the density of states, per eV and atom and averaged over about 0.1 eV, is highest (11.63) at −0.75 eV. It stays above half of that from −0.83 to −0.63 eV. Within 1.5 eV of the Fermi level it is lowest (0.23) at +1.30 eV.", "The remaining notes are on the crystal's structure and ground state.", "The crystal lies 12 meV per atom above another structure of this formula, one from OQMD in space group I4_1md.", "DFT often gives a metal weak moments that the real one lacks, so this one's may not be real.", "Spin–orbit coupling takes the ground state's density of states at the Fermi level from 1.34 to 2.79 per eV per atom. So large a change may come from a sharp peak, and is then unreliable.", "Spin–orbit coupling takes the ground state's largest spin moment from 0.34 to 0.12 μB."]}, "run_times": {"this_property": ["Our DFT code, r²SCAN single point with density of states, 2 runs (6 atoms, 405 k-points, 2,720-point k-mesh for the density of states, spin-polarised): 46 to 64 s each on 16 vCPUs (AMD EPYC)."]}}